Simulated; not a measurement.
{"formula": "Y2NiPdO6", "space_group": "C2/m", "property": "magnetic ground state among collinear orders", "method": {"name": "r²SCAN+U (U = 2.4 eV on Ni)", "program": "dft", "known_error": "On oxides and halides with a U in our tests, it told rightly whether a magnet has a net moment or is an antiferromagnet in 158 of 184, missed measured ordered moments by 0.3 μB on average, and gave an order to 10 of 11 that really have none. Its competing phases and elements may have used any of our builds. Put on one zero, their energies agreed within 0.13 meV per atom in nine of ten, but about one magnetic run in fifty ended in another state."}, "notes": ["The moments are spins alone, and a site's is that within a sphere whose radius is about 0.4 of its atom's shortest bond.", "In our tests on oxides of divalent Mn or Ni, the gap in r²SCAN with a U was mostly too narrow, by up to 1.8 eV."], "caution": "Some of these results are doubtful; see the notes after them.", "structure": {"cell": {"a": 9.554, "b": 5.359, "c": 5.436, "beta": 124.51}, "sites": [["Y", "4i", 0.2508, 0, 0.7756], ["Ni", "2a", 0, 0, 0], ["Pd", "2d", 0, 0.5, 0.5], ["O", "4i", 0.255, 0, 0.3714], ["O", "8j", 0.0709, 0.2503, 0.8202]], "relaxed_in": "r²SCAN+U (U = 2.4 eV on Ni)", "starting_structure": "a calculated one from the Alexandria database"}, "values": {"magnetic_order": "antiferromagnetic", "kind_of_order_is_decided_in_this_method": true, "net_moment_μB_per_formula_unit": 0.0, "site_moments_μB": {"Ni": [1.61, -1.61]}, "list_of_orders": [{"order": "the ground state's order (spins opposed in none of the Ni–Ni pairs at 5.36 Å, all at 5.44 Å and half at 5.48 Å)", "energy_meV_per_magnetic_atom": -14.3}, {"order": "spins opposed in all of the Ni–Ni pairs at 5.36 Å, none at 5.44 Å and half at 5.48 Å", "energy_meV_per_magnetic_atom": -8.4}, {"order": "spins opposed in all of the Ni–Ni pairs at 5.36 Å, all at 5.44 Å and half at 5.48 Å", "energy_meV_per_magnetic_atom": -3.9}, {"order": "spins opposed in none of the Ni–Ni pairs at 5.36 Å, none at 5.44 Å and all at 5.48 Å", "energy_meV_per_magnetic_atom": -3.8}, {"order": "parallel spins", "energy_meV_per_magnetic_atom": 0}]}, "ground_state": {"method": "r²SCAN+U", "program": "dft", "energy_above_hull_meV_per_atom": 74}, "notes_on_the_results": {"notes": ["By their coarse meshes of k-points, the list's energies can be several meV off.", "Another structure of this formula, one from Alexandria in space group P2_1/c, lies 70 meV per atom below the crystal.", "Spins are parallel out to 5.36 Å, and opposed in all of the Ni–Ni pairs at 5.44 Å and in half at 5.48 Å. The spins form alternating (001) layers, 4.5 Å apart.", "This is the lowest state found from seven collinear starts. The list's distances and energies, per Ni, are from rougher runs with fewer k-points, on the structure relaxed from parallel spins. With the full k-points, and relaxed only where that promised a gain, this state lies 14.9 meV per Ni below parallel spins. Relaxing this order promised next to no gain, so its structure is the one to which the parallel start relaxed. The list leaves out the state without moments, which lies at +1641."]}}